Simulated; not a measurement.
{"formula": "FrSi(P2O7)F", "space_group": "P2_1", "property": "relaxed structure and formation energy", "method": {"name": "r²SCAN", "program": "dft", "known_error": "On oxides and halides in our tests, it missed measured formation enthalpies by 0.07 eV per atom and volumes by 1% on average."}, "notes": ["A learned potential took the relaxation's first steps, and DFT finished it. No distortion of lower symmetry was looked for, except any that an order of spins or orbitals brings, so the crystal may be unstable against one.", "The values with spin–orbit coupling rest on a further run, with no atom moved. All the others leave it out.", "The hull is built from a list of measured and predicted phases of these elements, in the same method. Most of those were relaxed by a learned potential and then loosely by DFT, which in a few left the potential's cell as it was.", "A label such as P1 counts that element's sites, in the structure's order.", "Our list of phases has no other structure of this formula, so none was compared.", "Nearly all the compounds of Fr from which the hull is built are copies of like elements' compounds, so a missing competing phase is likelier than usual.", "Francium has no stable isotope, so this crystal is radioactive.", "The gap in r²SCAN is typically 20 to 30% too narrow, by our tests."], "values": {"formation_energy_eV_per_atom": -2.635, "energy_above_hull_meV_per_atom": 0, "band_gap_eV": 5.88, "gap_is_direct": true, "least_direct_gap_eV": 5.88, "density_g_per_cm3": 4.12, "volume_Å3_per_atom": 14.93, "magnetic_order": "none", "formation_energy_with_spin_orbit_eV_per_atom": -2.635, "band_gap_with_spin_orbit_eV": 5.88, "least_direct_gap_with_spin_orbit_eV": 5.88, "dimensions_of_bonding": 3, "is_polar": true, "nearest_neighbours_Å": {"P–O": 1.48, "Si–F": 1.67, "Fr–F": 3.11}, "neighbours": {"Fr": "2 F at 3.11 and 3.16 Å and 7 O at 3.13 to 3.63 Å [1 more O at 3.96 Å]", "Si": "1 F at 1.67 Å and 5 O (1 at 1.76, 3 at 1.78 and 1 at 1.79 Å) [SiFO₅ octahedron]", "P1 and P2": "4 O at 1.48 to 1.63 Å", "O1": "1 P at 1.54 Å, 1 Si at 1.79 Å (P–O–Si 132°) and 2 Fr at 3.50 and 3.63 Å", "O2": "2 P at 1.59 and 1.63 Å (122° apart) and 1 Fr at 3.30 Å", "O3": "1 P at 1.52 Å, 1 Si at 1.78 Å (P–O–Si 140°) and 1 Fr at 3.34 Å", "O4, O6 and O7": "1 P at 1.51 to 1.53 Å and 1 Si at 1.76 to 1.78 Å (P–O–Si 132 to 147°)", "O5": "1 P at 1.48 Å and 3 Fr (1 at 3.13, 1 at 3.17 and 1 at 3.28 Å)", "F": "1 Si at 1.67 Å and 2 Fr at 3.11 and 3.16 Å"}, "shortest_distances_of_other_pairs_Å": {"Fr–P": 3.96}, "lowest_mixture_of_other_formulas": [{"formula": "SiP2O7", "space_group": "P2_1/c", "share_of_atoms": 0.347, "formation_energy_eV_per_atom": -2.508, "structure_is_from": "the Materials Project"}, {"formula": "FrPO3", "space_group": "P2_1/c", "share_of_atoms": 0.278, "formation_energy_eV_per_atom": -2.415, "structure_is_by_analogy": true}, {"formula": "Si5O(PO4)6", "space_group": "R-3", "share_of_atoms": 0.25, "formation_energy_eV_per_atom": -2.603, "structure_is_from": "the Materials Project"}, {"formula": "Fr2SiF6", "space_group": "Fm-3m", "share_of_atoms": 0.125, "formation_energy_eV_per_atom": -3.39, "structure_is_by_analogy": true}], "energy_above_that_mixture_meV_per_atom": -19}, "structure": {"cell": {"a": 4.563, "b": 8.143, "c": 9.775, "beta": 99.4}, "sites": [["Fr", "2a", 0.1314, 0, 0.3876], ["Si", "2a", 0.3235, 0.1632, 0.8664], ["P", "2a", 0.1265, 0.8456, 0.9828], ["P", "2a", 0.2086, 0.4608, 0.2666], ["O", "2a", 0.0195, 0.1004, 0.7371], ["O", "2a", 0.0333, 0.3144, 0.1725], ["O", "2a", 0.0932, 0.3202, 0.9184], ["O", "2a", 0.2136, 0.0269, 0.9913], ["O", "2a", 0.3042, 0.3914, 0.4067], ["O", "2a", 0.3821, 0.7257, 1.0022], ["O", "2a", 0.4579, 0.5057, 0.187], ["F", "2a", 0.4262, 0.2951, 0.7526]], "relaxed_in": "r²SCAN", "before_relaxation": {"source": "a guess, made by putting other elements into another crystal's structure, with its cell estimated from like compounds, by learned potentials and a fit to DFT's volumes", "space_group": "P2_1", "cell": {"a": 4.6, "b": 8.141, "c": 9.721, "beta": 99.68}, "sites": [["Fr", "2a", 0.129, 0, 0.3838], ["Si", "2a", 0.3245, 0.1679, 0.8654], ["P", "2a", 0.1255, 0.8471, 0.9796], ["P", "2a", 0.2085, 0.4666, 0.2719], ["O", "2a", 0.0242, 0.105, 0.7315], ["O", "2a", 0.0369, 0.3162, 0.1776], ["O", "2a", 0.0907, 0.3225, 0.9193], ["O", "2a", 0.2122, 0.0293, 0.9883], ["O", "2a", 0.309, 0.3981, 0.4139], ["O", "2a", 0.3829, 0.7277, 0.9985], ["O", "2a", 0.4526, 0.5134, 0.1894], ["F", "2a", 0.4265, 0.3052, 0.7533]]}}, "notes_on_the_results": {"notes": ["Through its 5 O and 1 F, Si shares corners with 5 P. Through its 4 O, P1 shares corners with 3 Si and 1 P (P–O–P 122°). Through its 4 O, P2 shares corners with 2 Si and 1 P (P–O–P 122°). That count leaves out Fr.", "The formation energy is relative to bcc Fr (a calculated form, as the solid has never been made), diamond Si, black P (measured enthalpies usually start from red P or else from white P, which lies higher), O₂ molecules and F₂ molecules.", "The relaxed crystal is itself among the listed phases, one built by analogy with a form of CsSiP₂O₇F.", "No moments survive from a start with parallel spins.", "The band gap is direct, at Γ."]}, "run_times": {"relaxation_and_ground_state": ["The learned potential PET-MAD, first guess at the structure, which DFT may not use (24 atoms): 15 s on 4 vCPUs (Intel Xeon).", "r²SCAN single point, 2 runs (24 atoms): 46 s (36 k-points, spin-polarised) and 49 s (108 k-points) on 16 vCPUs (Intel Xeon).", "r²SCAN single point (24 atoms, 20 k-points): 33 s on 4 vCPUs (Intel Xeon).", "r²SCAN relaxation (24 atoms, 36 k-points, 9 steps): 91 s on 16 vCPUs (Intel Xeon).", "r²SCAN single point with band energies (24 atoms, 36 k-points, bands at 76 k-points): 27 s on 16 vCPUs (AMD EPYC).", "r²SCAN single point with band energies (24 atoms, 36 k-points, bands at 5 k-points): 93 s on 4 vCPUs (Intel Xeon).", "r²SCAN+SOC single point with band energies (24 atoms, 20 k-points, bands at 11 k-points): 3.0 min on 16 vCPUs (Intel Xeon).", "Together these used 1.9 vCPU-hours."]}}